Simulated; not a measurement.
{"formula": "Na2Yb2B2TeO10", "space_group": "P2_1/c", "property": "magnetic ordering temperature, exchange couplings and magnons", "method": {"name": "r²SCAN fit to collinear orders' energies, with a classical Monte Carlo", "program": "The DFT code and UppASD 6.0.2", "known_error": "Our tests had too few crystals with such spins to give its error."}, "notes": ["The couplings are from the energies of collinear orders, with the relaxed crystal held. 14 runs were made, in cells of up to 68 atoms. The k-meshes have 12 to 24 points.", "The Curie–Weiss temperature is much rougher than an ordering temperature, and can have the wrong sign where couplings compete.", "With the same couplings, quantum spins S would have mean-field and Curie–Weiss temperatures (S + 1)/S times as large as these classical ones.", "The remaining notes are on the crystal's structure and ground state.", "r²SCAN binds trivalent Yb too weakly, by about 0.6 eV for each Yb atom beyond its usual error, and divalent YbCl₂ by 0.4, in our tests against measurement. It also puts Yb's filled 4f levels too high, which narrows the gap of a compound of divalent Yb or closes it.", "Beside the open 4f shell of trivalent Ce, Eu or Yb, the gap in r²SCAN usually opens at the 4f levels, and was 4 to 8 times too narrow in our tests on five oxides.", "With spin–orbit coupling a gap in r²SCAN is usually too narrow, so it needn't be nearer the real one than the gap without.", "r²SCAN can choose the wrong magnetic order, or give one to a crystal that really has none."], "caution": "The crystal's structure or ground state is in some doubt; see the notes after the results.", "structure": {"cell": {"a": 6.252, "b": 9.85, "c": 6.671, "beta": 103.67}, "sites": [["Na", "4e", 0.4164, 0.1108, 0.8317], ["Yb", "4e", 0.1252, 0.6662, 0.0236], ["B", "4e", 0.3386, 0.1001, 0.372], ["Te", "2a", 0, 0, 0], ["O", "4e", 0.006, 0.1512, 0.8214], ["O", "4e", 0.1628, 0.6166, 0.3637], ["O", "4e", 0.1982, 0.0612, 0.4906], ["O", "4e", 0.2922, 0.0623, 0.1619], ["O", "4e", 0.4777, 0.6725, 0.0527]], "relaxed_in": "r²SCAN", "starting_structure": "a measured one from the Crystallography Open Database"}, "values": {"neel_temperature_K": null}, "ground_state": {"method": "r²SCAN", "program": "dft", "energy_above_hull_meV_per_atom": 0, "magnetic_order": "antiferromagnetic"}, "notes_on_the_results": {"notes": ["Because of the f moments of Yb, none of the figures below is given as a value.", "They are fitted to E = −Σ J e·e over pairs of unit vectors, so a positive J favours parallel spins. There are 7 couplings, out to 6.6 Å, which take in those of longer bonds. Of the couplings, 2 are too small to tell from none, and taken as none. The fit misses the energies by 0.01 meV per spin, where those energies span 0.84 meV per spin. The spins are Yb 1.0 μB, by the orders' net moments. Spin–orbit coupling is left out, and the functional describes the f moments of Yb badly, so what follows may be far from the truth.", "The chief couplings in meV, each with the first atom's number of such neighbours and how their spins lie: Yb–Yb −0.53 (1 at 3.61 Å, opposed), +0.12 (2 at 3.72 Å, parallel), −0.07 (1 at 5.79 Å, opposed), −0.01 (2 at 6.17 Å, opposed), −0.03 (2 at 6.25 Å, parallel).", "All of one atom's couplings add up to: Yb +0.80 meV. In such a sum each counts as positive where it favours this order. In the model, parallel spins lie 0.62 meV per spin above this order, with the structure held.", "In the model this order is stable against every small turn, so no spiral, canting or other order lies lower.", "In a classical Monte Carlo (UppASD) it orders at 1.1 K, against 3.1 K in mean field. The Curie–Weiss temperature is −1.7 K for these classical spins.", "Magnons, by UppASD's linear spin-wave theory without anisotropy: their band is 1.8 meV wide, and long waves travel at 0.52 km/s in the fastest direction and 0.12 in the slowest.", "The remaining notes are on the crystal's structure and ground state.", "The ground state's band edges weren't searched for again with spin–orbit coupling, so its gap with that may be too wide."]}, "run_times": {"this_property": ["r²SCAN single point, 14 runs (spin-polarised): from 12 s (34 atoms, 24 k-points) to 41 s (68 atoms, 16 k-points) on 16 vCPUs (AMD EPYC), summing to 6.4 min.", "UppASD, classical Heisenberg Monte Carlo temperature scan with the model's ground state and spin waves (4 spins and 16 couplings per cell, supercells of some thousands of spins): 26 s on 16 vCPUs (Intel Xeon).", "Together these used 1.8 vCPU-hours."]}}